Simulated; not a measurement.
{"formula": "La3Ga5", "space_group": "Cmcm", "property": "optical response and colour of a metal", "method": {"name": "r²SCAN", "program": "dft", "known_error": "In our tests on 21 metals, its reflectance near 633 nm missed the measured one by 4 percentage points in the median, but by 19 to 28 in copper, TiN and AuAl₂, and in an earlier test by 38 in VN."}, "notes": ["The spectrum is that of independent particles, without local fields or spin–orbit coupling. The free electrons' damping isn't calculated, but taken as 0.1 eV. The transitions between bands are smeared by 0.1 eV, and their lifetimes, which would smooth peaks and dips, are left out.", "A reflectance is a flat surface's at normal incidence, and the colour is that of its mirror reflection in daylight. They and ε are means over polarisations. The film is free-standing and has that mean ε, and the sunlight is AM1.5G. The sphere is far smaller than the wavelength, and a value for a range is a mean over photon energy.", "r²SCAN misplaces the f levels of La, so the transitions from or to them are unreliable.", "The lowest plasmon is taken as the first energy at which ε₁ rises through zero with an ε₂ under 2, or under 5 if that zero is sharp. The strongest peak of energy loss can lie far higher. Over 8 eV ε₁ often grazes zero, so the plasmon can be many eV wide, and another zero could have counted. Its energy hasn't been tested against measurement."], "caution": "The crystal's structure or ground state is in some doubt; see the notes after the results.", "values": {"unscreened_plasma_energy_of_free_electrons_eV": 2.03, "least_unscreened_plasma_energy_over_polarisations_eV": 1.65, "polarisation_of_plasmon_and_onset": "along b", "lowest_plasmon_eV": 12.7, "interband_onset_eV": null, "reflectance_percent": {"450 nm": 49, "550 nm": 53, "633 nm": 55, "650 nm": 55}, "permittivity_at_633_nm": {"ε1": 0.08, "ε2": 22}, "interband_ε2": {"0.5 eV": 73, "0.75 eV": 32, "1 eV": 25, "1.25 eV": 23, "1.5 eV": 25, "2 eV": 21, "3 eV": 13, "5 eV": 11}, "colour_CIELAB": {"L*": 78, "a*": 0, "b*": 4, "C*": 4}, "sunlight_absorbed_by_an_opaque_piece_percent": 46, "daylight_through_a_10_nm_film_percent": 24, "width_of_hyperbolic_range_eV": 0.0, "absorption_of_a_small_sphere_in_water_um2_per_um3": {"400 to 700 nm": 16, "700 to 1350 nm": 5.0}, "mean_interband_ε2_from_800_to_2500_nm": 31}, "structure": {"cell": {"a": 10.162, "b": 8.222, "c": 9.547}, "sites": [["La", "4c", 0, 0.1499, 0.25], ["La", "8e", 0.2926, 0, 0], ["Ga", "4c", 0, 0.5351, 0.25], ["Ga", "8f", 0, 0.205, 0.5819], ["Ga", "8g", 0.2005, 0.7663, 0.25]], "relaxed_in": "r²SCAN", "starting_structure": "a guess, made by putting other elements into another crystal's structure, and relaxing or resizing it with learned potentials"}, "ground_state": {"method": "r²SCAN", "program": "dft", "energy_above_hull_meV_per_atom": 57, "magnetic_order": "none"}, "notes_on_the_results": {"notes": ["The free electrons' plasma energy is 2.03 eV (1.7 along a, 2.3 along b and 2.1 along c). The plasmon is given for light polarised along b, where the crystal conducts best. That polarisation's ε₁ first rises through zero at 0.80 eV, but with an ε₂ of 29 that is too damped to count as a plasmon. The lowest zero that is sharp, or has little loss, is the plasmon at 12.70 eV.", "Up to 8 eV, the mean ε₂ of the transitions between bands has a local peak of 12 at 4.7 eV. For light polarised along b, the ε₂ of the transitions between bands is already over 1 at 0.3 eV, the lowest energy that is looked at, so no onset is given. A clear window, in which it stays under 1 just above the plasmon, is looked for only where the plasmon lies under 5 eV.", "At 633 nm, by axis, ε is 2.4 + 22i along a, −4.3 + 23i along b and 2.2 + 19i along c. Depending on the polarisation, it reflects 54% along a, 60% along b and 51% along c, a contrast of 8 points by the unrounded values.", "The absorption of a small sphere of it in water has no strong, clear peak between 0.5 and 5 eV, but rises to 49 μm² per μm³ by 5 eV. The sphere's plasmon needs ε₁ near −3.5 and a small ε₂.", "From 3.37 eV to 4.23 eV, ε₁ is negative for one polarisation and positive for another, and that is the widest of several such stretches. But to count as hyperbolic it has to be larger in size than ε₂ in both, and no such range is 0.05 eV wide. Within that stretch it comes nearest at 3.74 eV, where ε is −1.5 + 9.3i along a, 1.4 + 8.7i along b and 1.6 + 9.7i along c.", "The remaining notes are on the crystal's structure and ground state.", "Learned potentials relaxed some other structures of this formula and put them higher, and DFT didn't calculate them, so one may still be lower."]}, "run_times": {"this_property": ["r²SCAN single point with independent-particle optics (16 atoms, 192 k-points, 48-point k-mesh for the optics, 282 bands, k·p interpolation between the k-points): 91 s on 16 vCPUs (AMD EPYC)."]}}